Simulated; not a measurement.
{"formula": "La6ZnGe2S14", "space_group": "P3", "property": "surface energy and band edges", "of": {"face": "(1 1 -2 0)", "terminations": ["La, with La at 0.37 Å and S at 0.45 Å beneath it as cut", "La, with LaS at 0.36 Å beneath it as cut"]}, "method": {"name": "r²SCAN on a slab, with HSE06 for the band edges that are marked so", "program": "dft", "known_error": "In our tests on ten faces, ionisation energies were on average 0.4 eV off in HSE06 and 0.8 in r²SCAN, and up to 1.1 and 1.7 too low (MgO), and seven faces' affinities 0.3 and 0.4 eV off on average, and up to 0.9 and 1.2; the surface energy is untested."}, "notes": ["The band edges are the crystal's own, and leave out the face's states in the gap, which either side may hold.", "The cut parts a slightly buckled plane of atoms, and a face that ends in the whole plane can have very different values.", "The cut breaks 15.2 La–S (2.85 to 3.26 Å) bonds per nm², for the two new faces together.", "The slab's two sides differ, so its energy and stress are their means, and any pair of numbers is in the order of the terminations.", "The slab is bare and stoichiometric. A learned potential (PET-OMat) chose its cut and starting positions, from which r²SCAN relaxed it, with its middle held. A reconstruction may have been missed.", "The remaining notes are on the crystal's structure and ground state.", "The gap in r²SCAN is typically 20 to 30% too narrow, by our tests."], "caution": "Some of these results are doubtful; see the notes after them.", "values": {"mean_surface_energy_J_per_m2": 0.77, "ionisation_energy_eV": [4.47, 4.53], "electron_affinity_eV": [2.14, 2.19], "ionisation_energy_hse06_eV": [4.77, 4.83], "electron_affinity_hse06_eV": [1.92, 1.98], "empty_surface_states_below_conduction_bottom_eV": 0.61, "mean_tensile_surface_stress_averaged_over_directions_N_per_m": 0.3, "outer_atoms_move_out_from_slab_middle_A": [{"La": -0.4}, {"La": -0.35}]}, "structure": {"cell": {"a": 10.365, "c": 5.853}, "sites": [["La", "3d", 0.125, 0.3547, 0], ["La", "3d", 0.357, 0.2301, 0.4952], ["Zn", "1a", 0, 0, 0.7433], ["Ge", "1b", "1/3", "2/3", 0.4188], ["Ge", "1c", "2/3", "1/3", 0.91], ["S", "1b", "1/3", "2/3", 0.7905], ["S", "1c", "2/3", "1/3", 0.2827], ["S", "3d", 0.0868, 0.2418, 0.5277], ["S", "3d", 0.1082, 0.5868, 0.2696], ["S", "3d", 0.2442, 0.159, 1.0015], ["S", "3d", 0.522, 0.1077, 0.7632]], "relaxed_in": "r²SCAN", "starting_structure": "a guess, made by putting other elements into another crystal's structure, and relaxing or resizing it with learned potentials", "slab": {"atoms": 69, "thickness_A": 15.5, "surface_cell": {"a": 5.85, "b": 17.95, "gamma": 90.0}}}, "ground_state": {"method": "r²SCAN", "program": "dft", "energy_above_hull_meV_per_atom": 0, "magnetic_order": "none"}, "notes_on_the_results": {"notes": ["Relaxing moves Zn atoms by up to 1.8 Å, so the values are of a face that has rearranged, and may no longer end as it was cut."]}, "run_times": {"this_property": ["The learned potential PET-OMat, first guess at the structure, which DFT may not use (23 atoms): 17 s on 4 vCPUs (AMD EPYC).", "The learned potential PET-OMat, screening and relaxations of candidate slabs, 5 runs (at most 128 atoms): from 62 s (1 face) to 5.7 min (13 faces) on 16 vCPUs, summing to 14 min.", "r²SCAN single point, 28 runs: from 14 s (46 atoms, 8 k-points, cell with vacuum) to 10 min (115 atoms, 30 k-points, cell with vacuum) on 16 vCPUs, summing to 75 min.", "r²SCAN single point, 5 runs (23 atoms): from 20 s (20 k-points) to 53 s (40 k-points) on 4 vCPUs (AMD EPYC), summing to 2.9 min.", "r²SCAN single point (138 atoms, 30 k-points, cell with vacuum): 10 min on 32 vCPUs (AMD EPYC).", "r²SCAN relaxation in a fixed cell, 6 runs (cell with vacuum): from 29 s (46 atoms, 6 k-points, 5 steps) to 4.0 min (138 atoms, 4 k-points, 6 steps) on 16 vCPUs (AMD EPYC), summing to 8.5 min.", "r²SCAN single point with band energies, 3 runs (cell with vacuum): from 89 s (69 atoms, 8 k-points, bands at 22 k-points) to 10 min (138 atoms, 4 k-points, bands at 14 k-points) on 16 vCPUs, summing to 14 min.", "r²SCAN single point with band energies, 2 runs (23 atoms, bands at 1 k-point): 20 s (16 k-points) and 23 s (24 k-points) on 4 vCPUs (AMD EPYC).", "HSE06 single point with band energies (23 atoms, 24 k-points, bands at 3 k-points): 87 s on 16 vCPUs (AMD EPYC).", "HSE06 single point, 2 runs (cell with vacuum): 1.7 min (46 atoms, 3 k-points) and 7.6 min (92 atoms, 4 k-points) on 16 vCPUs (AMD EPYC).", "Together these used 39 vCPU-hours.", "These runs were for 8 cuts of its faces together."]}}